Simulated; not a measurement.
{"formula": "K2PtRh2Se6", "space_group": "C2/m", "property": "relaxed structure and formation energy", "method": {"name": "r²SCAN+rVV10", "program": "dft"}, "notes": ["A learned potential took the relaxation's first steps, and DFT finished it. No distortion of lower symmetry was looked for, except any that an order of spins or orbitals brings, so the crystal may be unstable against one.", "The values with spin–orbit coupling rest on a further run, with no atom moved. All the others leave it out.", "The hull is built from a list of measured and predicted phases of these elements, in the same method. Most of those were relaxed by a learned potential and then loosely by DFT, which in a few left the potential's cell as it was.", "In our tests the cohesive energies of 22 transition metals missed by 0.4 eV per atom on average, and a compound carries its elements' errors in proportion.", "A label such as Se1 counts that element's sites, in the structure's order.", "The formation energy is relative to bcc K, fcc Pt, fcc Rh and trigonal Se.", "Our list of phases has no other structure of this formula, so none was compared.", "The gap in r²SCAN+rVV10 is typically 20 to 30% too narrow, by our tests."], "values": {"formation_energy_eV_per_atom": -0.769, "energy_above_hull_meV_per_atom": 9, "cohesive_energy_eV_per_atom": 4.03, "band_gap_eV": 1.14, "gap_is_direct": false, "least_direct_gap_eV": 1.3, "density_g_per_cm3": 5.88, "volume_Å3_per_atom": 24.45, "magnetic_order": "none", "formation_energy_with_spin_orbit_eV_per_atom": -0.765, "band_gap_with_spin_orbit_eV": 1.09, "least_direct_gap_with_spin_orbit_eV": 1.23, "dimensions_of_bonding": 3, "is_polar": false, "nearest_neighbours_Å": {"Rh–Se": 2.5, "Pt–Se": 2.51, "K–Se": 3.24}, "neighbours": {"K": "6 Se (4 at 3.24 and 2 at 3.25 Å)", "Pt": "6 Se (4 at 2.51 and 2 at 2.54 Å) [PtSe₆ octahedron, angles 83 to 97°]", "Rh": "6 Se (2 at 2.50 and 4 at 2.51 Å) [RhSe₆ octahedron, angles 82 to 97°]", "Se1": "2 Rh at 2.51 Å, 1 Pt at 2.54 Å and 2 K at 3.24 Å", "Se2": "2 Rh at 2.50 and 2.51 Å, 1 Pt at 2.51 Å and 2 K at 3.24 and 3.25 Å"}, "shortest_distances_of_other_pairs_Å": {"Rh–Rh": 3.74, "Pt–Rh": 3.75, "K–K": 3.75}, "lowest_mixture_of_other_formulas": [{"formula": "KRh4Se8", "space_group": "C2/m", "share_of_atoms": 0.591, "formation_energy_eV_per_atom": -0.652, "structure_is_by_analogy": true}, {"formula": "K2PtSe2", "space_group": "Immm", "share_of_atoms": 0.341, "formation_energy_eV_per_atom": -1.061, "structure_is_from": "the Materials Project"}, {"formula": "PtSe2", "space_group": "P-3m1", "share_of_atoms": 0.068, "formation_energy_eV_per_atom": -0.443, "structure_is_from": "the Materials Project"}], "energy_above_that_mixture_meV_per_atom": 9}, "structure": {"cell": {"a": 6.504, "b": 11.274, "c": 7.647, "beta": 106.44}, "sites": [["K", "4g", 0, 0.1668, 0], ["Pt", "2c", 0, 0, 0.5], ["Rh", "4h", 0, 0.3323, 0.5], ["Se", "4i", 0.2797, 0, 0.3266], ["Se", "8j", 0.2258, 0.1663, 0.6718]], "relaxed_in": "r²SCAN+rVV10", "before_relaxation": {"source": "a calculated one from the Alexandria database", "space_group": "C2/m", "cell": {"a": 6.623, "b": 11.487, "c": 7.725, "beta": 106.56}, "sites": [["K", "4g", 0, 0.1661, 0], ["Pt", "2c", 0, 0, 0.5], ["Rh", "4h", 0, 0.3322, 0.5], ["Se", "4i", 0.2808, 0, 0.3307], ["Se", "8j", 0.2241, 0.1669, 0.6673]]}}, "notes_on_the_results": {"notes": ["Through its 6 Se, Pt shares edges with 6 Rh. Through its 6 Se, Rh shares edges with 3 Pt and 3 Rh. That count leaves out K.", "The relaxed crystal is itself among the listed phases, one from Alexandria.", "No moments survive from a start with parallel spins.", "The band gap is indirect, from a point near k = (0.13, 0.38, 0.41) to a point near k = (0.27, 0.73, 0.2). At their nearest, the two edges' k-points lie 0.27 Å⁻¹ apart. The least direct gap lies at a point near k = (0.22, 0.72, 0.2). Here k is in the reciprocal axes of the conventional cell."], "on_the_method": {"known_error": "On compounds with a large volume per atom in our tests, it missed measured formation enthalpies by 0.06 eV per atom and volumes by 1.7% on average. Its competing phases and elements may have used any of our builds. Put on one zero, their energies agreed within 0.13 meV per atom in nine of ten, but about one magnetic run in fifty ended in another state."}}, "run_times": {"relaxation_and_ground_state": ["The learned potential PET-MAD, first guess at the structure, which DFT may not use (11 atoms): 13 s on 4 vCPUs (Intel Xeon).", "r²SCAN+rVV10 single point, 2 runs (11 atoms): 15 s (3×3×3 k-mesh) and 33 s (32 k-points, spin-polarised) on 4 vCPUs (Intel Xeon).", "r²SCAN+rVV10 single point (11 atoms, 180 k-points): 9 s on 16 vCPUs (Intel Xeon).", "r²SCAN+rVV10 relaxation (11 atoms, 32 k-points, 5 steps): 13 s on 16 vCPUs (Intel Xeon).", "r²SCAN+rVV10 single point with band energies, 3 runs (11 atoms, 40 k-points): from 15 s (bands at 85 k-points) to 23 s (bands at 110 k-points) on 16 vCPUs (Intel Xeon), summing to 57 s.", "r²SCAN+rVV10+SOC single point with band energies (11 atoms, 3×3×3 k-mesh, bands at 14 k-points): 18 s on 16 vCPUs (Intel Xeon).", "Together these used 30 vCPU-minutes."]}}